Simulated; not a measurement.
{"formula": "Rb5OBrCl2", "space_group": "Immm", "property": "band gap", "method": {"name": "HSE06, without phonons or spin–orbit coupling, but for the values that name the coupling", "program": "dft", "known_error": "In our tests on 150 semiconductors to which it gave 1 to 4 eV, HSE06 missed the measured gap by 0.3 eV on average, and was up to about 1 eV too narrow in ionic ones."}, "structure": {"cell": {"a": 5.249, "b": 7.498, "c": 15.748}, "sites": [["Rb", "2a", 0, 0, 0], ["Rb", "8l", 0, 0.2571, 0.375], ["O", "2b", 0, 0.5, 0.5], ["Br", "2d", 0.5, 0, 0.5], ["Cl", "4i", 0, 0, 0.2054]], "relaxed_in": "r²SCAN+rVV10", "starting_structure": "a calculated one from the Alexandria database"}, "values": {"band_gap_eV": 1.93, "gap_type": "direct", "valence_top_at": "Γ", "conduction_bottom_at": "Γ", "least_direct_gap_eV": 1.93, "band_gap_with_spin_orbit_eV": 1.93}, "ground_state": {"method": "r²SCAN+rVV10", "program": "dft", "energy_above_hull_meV_per_atom": 32, "band_gap_eV": 1.0, "magnetic_order": "none"}, "notes_on_the_results": {"notes": ["Spin–orbit coupling doesn't change the gap in r²SCAN on this structure, and so is taken not to change HSE06's."]}, "run_times": {"this_property": ["HSE06 single point with band energies (9 atoms, 48 k-points, bands at 1 k-point): 35 s on 16 vCPUs (Intel Xeon).", "r²SCAN single point, 2 runs (9 atoms): 5 s (36 k-points) and 18 s (135 k-points) on 4 vCPUs (Intel Xeon).", "r²SCAN single point with band energies, 2 runs (9 atoms, 36 k-points): 11 s (bands at 9 k-points) and 12 s (bands at 60 k-points) on 4 vCPUs (Intel Xeon).", "r²SCAN+SOC single point with band energies (9 atoms, 36 k-points, with a search for the band edges over many further k-points): 11 s on 16 vCPUs (Intel Xeon).", "Together these used 15 vCPU-minutes.", "Of these, the runs added for a study of the band edges with spin–orbit coupling (methods run: r²SCAN, r²SCAN+SOC) used 6.0 vCPU-minutes.", "A calculation may also rest on runs that weren't added for it."]}}